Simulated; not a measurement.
{"formula": "Cu2MoO4", "space_group": "Fddd", "property": "point defect", "of": {"defect": "O vacancy"}, "method": {"name": "HSE06 supercell at one k-point, with the atoms held where r²SCAN left them after a search in PBEsol, and corrected for its size", "program": "VASP 6.6.1, with our DFT code for the band gap and the permittivities, and pydefect 0.10.1 for the correction", "known_error": "Seven anion vacancies' levels were 0.5 eV from measured ones on average."}, "notes": ["Only the nearest neighbours are listed, so longer bonds may be left out.", "The remaining notes are on the crystal's structure and ground state.", "r²SCAN binds monovalent Cu in oxides too weakly against divalent Cu and the metal, by about 0.1 eV for each Cu atom in our test against measurement. So it makes Cu₂O unstable against CuO and Cu, though the real one is stable.", "r²SCAN puts Cu's and Ag's filled d levels too high, so such a compound's gap is typically 0.8 to 1.5 eV too narrow, and can close."], "caution": "Some of these results are doubtful; see the notes after them.", "structure": {"origin_choice": 2, "cell": {"a": 8.917, "b": 9.26, "c": 9.949}, "sites": [["Cu", "16g", 0.125, 0.125, 0.4927], ["Mo", "8a", 0.125, 0.125, 0.125], ["O", "32h", -0.0133, 0.267, 0.4833]], "relaxed_in": "r²SCAN", "starting_structure": "a calculated one from the Open Quantum Materials Database"}, "values": {"host_band_gap_eV": 2.54, "stable_charges": [2, 1, 0, -1], "transition_levels": [{"charges": "+2/+1", "above_valence_band_eV": 0.31, "below_conduction_band_eV": 2.23}, {"charges": "+1/0", "above_valence_band_eV": 0.47, "below_conduction_band_eV": 2.07}, {"charges": "0/-1", "above_valence_band_eV": 1.82, "below_conduction_band_eV": 0.72}]}, "ground_state": {"method": "r²SCAN", "program": "our DFT code", "energy_above_hull_meV_per_atom": 52, "magnetic_order": "none"}, "notes_on_the_results": {"notes": ["Charges from +2 to −2 were calculated, in a supercell of 70 atoms whose images lie 9.9 Å apart. There, at one mean-value k-point, away from Γ, VASP relaxed about 20 defect structures with PBEsol, and then, with r²SCAN, the best at each charge that the defect held. A relaxation stops, often at its first step in the second functional, once it is predicted to gain under 4 meV more in the first or 8 meV in the second, and that gain is counted. One that runs out of steps may have up to 50 meV left. The size correction (after Kumagai and Oba) uses a static permittivity of 7.4 to 9.7 by axis.", "VASP then ran HSE06 on five of the defect's structures and on the perfect cell, with the atoms held. Those are the states that were stable in r²SCAN or might become so, and the hybrid hasn't tested any other charge. The valence-band top is the perfect cell's highest level, moved by r²SCAN's step from its k-point to the true top, and the gap of 2.5 eV is HSE06's by our DFT code.", "As the Fermi level rises through the gap, the defect's charge goes from +2 to +1, then 0, then −1. (+2/+1) lies 0.31 eV above the valence-band top and 2.23 eV below the conduction-band bottom. (+1/0) lies 0.47 eV above the valence-band top and 2.07 eV below the conduction-band bottom. (0/−1) lies 1.82 eV above the valence-band top and 0.72 eV below the conduction-band bottom.", "At a charge of +2, one Cu atom nearby moves 1.7 Å away from the site, and then has 2 O at 1.83 to 1.90 Å. At a charge of +1, with one unpaired electron and 65% of the atoms' spin on one Mo, one Cu atom nearby moves 1.7 Å away from the site, and then has 2 O at 1.82 to 1.87 Å. At a charge of 0, one Cu atom nearby moves 1.3 Å towards the site, and then has 2 O at 1.97 Å. At a charge of −1, with one unpaired electron and 69% of the atoms' spin on one Mo, one Cu atom nearby moves 1.3 Å towards the site, and then has 3 O at 2.02 to 2.14 Å, while one other Cu atom moves 0.7 Å towards the site.", "At a charge of 0, HSE06 leaves a force of 1.3 eV/Å, net of any in the perfect cell, on an atom, so that state might gain up to some tenths of an eV by relaxing.", "Where this defect's charge is +2, +1 or −2, an atom has left its site, or a carrier lies some way off, so the defect has no clear centre. The size correction's point charge is then put at whichever of several places, among the defect's parts, makes the correction largest. One point charge describes so extended a defect only roughly, so those energies and their levels are less sure.", "At a charge of +2 at least one starting structure didn't settle, or rearranged the whole cell, and is left out.", "The charge +1 is stable by only 0.08 eV, which is within this method's error, so it may not be stable at all. In such a compound of Mo, HSE06's gap may be too wide as well as too narrow, and the levels' depths err with it.", "At +2 the search also started with the cation that has lost its O bonded to another anion nearby. A lower form that none of the starts leads to isn't ruled out.", "The remaining notes are on the crystal's structure and ground state.", "The crystal's relaxation moved far from the starting structure."]}, "run_times": {"this_property": ["Our DFT code, r²SCAN single point (14 atoms, 4×4×4 k-mesh): 17 s on 4 vCPUs (Intel Xeon Platinum 8259CL).", "Our DFT code, HSE06 single point with band energies (14 atoms, 4×4×4 k-mesh, bands at 2 k-points): 68 s on 16 vCPUs (AMD EPYC).", "Our DFT code, r²SCAN single point with band energies (14 atoms, 5×5×5 k-mesh, bands at 4 k-points): 36 s on 4 vCPUs (AMD EPYC 7R43).", "Our DFT code, r²SCAN DFPT Γ-point phonons, permittivity and Born charges with their ground state (14 atoms, 75 k-points, further k-points of its own for the field's response): 2.5 min on 4 vCPUs (Intel Xeon 6975P-C).", "pydefect, finite-size charge corrections, 24 runs: 2 to 4 s each on 4 vCPUs, summing to 65 s.", "Its runs, timed or not, include those on the perfect crystal, and the semilocal search for the defect's structures."]}}